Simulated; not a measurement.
{"formula": "Mn6Co5Ru", "space_group": "Immm", "property": "plasma frequency and Fermi velocity", "method": {"name": "r²SCAN", "program": "The DFT code and BoltzTraP2 26.3.1", "known_error": "In our tests on 28 metals, its plasma frequencies missed the measured ones by 13% in the median and were mostly too high, most of all in the magnets Fe and FeSn, at 1.7 and 2.6 times the measured."}, "notes": ["BoltzTraP2 interpolated the bands from 5117 irreducible k-points. The sums over the Fermi surface are at 300 K, without spin–orbit coupling. The plasma frequency is Drude's, unscreened. All electrons are taken to have one mean free path λ, which isn't calculated. Correlations that make electrons heavier are left out.", "These are the figures of the magnetic order that is given, and can change much with that order.", "The remaining notes are on the crystal's structure and ground state.", "r²SCAN puts the magnetic metals Cr, Fe and Co too low in energy beside many of their compounds, so one that has been made can seem unstable, most of all where that element is among its competing phases.", "r²SCAN can give a metal moments that are too large, or that the real one lacks, and can choose the wrong order.", "r²SCAN's large moments on Mn made several metals' volumes over 5% too large in our tests."], "structure": {"cell": {"a": 4.058, "b": 5.752, "c": 12.173}, "sites": [["Mn", "4g", 0, 0.2405, 0], ["Mn", "8l", 0, 0.2543, 0.3302], ["Co", "2b", 0, 0.5, 0.5], ["Co", "4i", 0, 0, 0.1674], ["Co", "4j", 0.5, 0, 0.335], ["Ru", "2c", 0.5, 0.5, 0]], "relaxed_in": "r²SCAN", "starting_structure": "a calculated one from the Alexandria database"}, "values": {"plasma_frequency_eV": 2.93, "rms_fermi_velocity_1e5_m_per_s": 2.18, "resistivity_times_mean_free_path_1e-16_ohm_m2": 15.0, "lowest_plasma_frequency_eV": 2.89, "highest_plasma_frequency_eV": 2.97, "resistivity_times_mean_free_path_along_best_axis_1e-16_ohm_m2": 14.4, "resistivity_times_mean_free_path_along_worst_axis_1e-16_ohm_m2": 15.4, "spin_polarisation_of_current_percent": 33}, "ground_state": {"method": "r²SCAN", "program": "dft", "energy_above_hull_meV_per_atom": 85, "magnetic_order": "ferrimagnetic"}, "notes_on_the_results": {"notes": ["The plasma frequency is 2.97 eV along c, 2.93 along b and 2.89 along a, with a root mean square of 2.93.", "The resistivity times λ is 14.4 × 10⁻¹⁶ Ω m² along c, 15.2 along b and 15.4 along a, with a harmonic mean of 15.0.", "The mean plasma frequency is 2.39 eV for the majority spin and 1.69 eV for the minority spin, which add in squares. In these sums the two spins have 0.75 and 0.07 states per eV and atom, with root-mean-square velocities of 1.86 and 4.32 × 10⁵ m/s. With one relaxation time, the current's spin polarisation is 33%, in favour of the majority spin."]}, "run_times": {"this_property": ["r²SCAN single point with band energies, 30 runs (12 atoms, 576 k-points, spin-polarised): from 27 s (bands at 98 k-points) to 62 s (bands at 320 k-points) on 16 vCPUs, summing to 20 min.", "BoltzTraP2, band interpolation and Boltzmann transport, 4 runs (12 atoms): from 9 s (21 bands, 98 irreducible k-points) to 30 s (20 bands, 1,734 irreducible k-points) on 4 vCPUs (AMD EPYC), summing to 61 s.", "BoltzTraP2, band interpolation and Boltzmann transport (12 atoms, 21 bands, 5,117 irreducible k-points): 2.0 min on 32 vCPUs (AMD EPYC).", "Together these used 6.3 vCPU-hours."]}}